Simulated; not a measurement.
{"material": "amorphous Si₅₂Al₂₅B₂₃ oxide", "family": "silicate glasses and oxynitrides", "design": {"base": "Si", "second": "B", "second_percent": 23, "third": "Al", "third_percent": 25, "fourth": null, "fourth_percent": 0, "nitrogen": 0}, "nominal_atomic_percent": {"Al": 9.06, "B": 8.33, "O": 63.77, "Si": 18.84}, "method": "One cell of this glass, which learned potentials quenched from the melt and DFT then relaxed. One cell's values scatter about the glass's. Springs kept the hot anions from pairing. So fast a quench leaves more disorder than a real glass has, and the composition may really crystallise or unmix. VASP then calculated the cells in r²SCAN+rVV10 at one k-point, without spin. A cell counts as relaxed if no force is over 0.15 eV/Å. A learned potential proposes how the ions follow a strain or a field, and directions in which it slides are pinned. That can leave one cell's modulus a fifth too high. The moduli are Voigt's averages, an upper bound. Neighbours are counted within 1.32 times the cation's usual distance to its three nearest anions, and their means are over the cations. The mean bond length averages each kind of bond's median. The formation energy is from the elements' crystals and molecules, whose runs had their own cutoff and k-meshes, with no correction. The electrons' responses are plain r²SCAN's. The spectrum is of independent electrons on a finer mesh, with the empty bands raised by HSE06's shift. Tauc's line is fitted where α is 30,000 to 200,000 per cm, and no gap is given where it ends well below the cells' lowest transitions. The index is at 633 nm, from ε∞ in a finite field, with that spectrum's dispersion.", "check_against_measurements": {"summary": "Against measurements on dense films and bulk glasses of oxides and oxynitrides, this method's mean error, and its root-mean-square error in a change, were: density 1% low and 5% (45 cases); Young's modulus 18% low and 21% (29 cases); index 1% high and 3% (34 cases); dielectric constant κ 3% low and 37% (76 cases); Tauc gap 13% low and 23% (31 cases, and 1 with no value). Over amorphous materials of all sorts, they were 1% high and 2% for 50 bond lengths, and 1% high and 13% for 53 coordination numbers. No formation energy or thermal conductivity was compared.", "properties": {"density": {"bar": "met", "least_change_taken_as_resolved": "12%"}, "Young's modulus": {"bar": "missed, with an error in a change of 21% (23% among films), against a bar of 11% and 64% for predicting no change", "least_change_taken_as_resolved": "26%"}, "refractive index": {"bar": "missed, with an error in a change of 4.1% among films, against a bar of 3.5% and 19% for predicting no change", "least_change_taken_as_resolved": "7%"}, "dielectric constant κ": {"bar": "missed, with an error in a change of 37% (45% among films), against a bar of 15% and 90% for predicting no change", "least_change_taken_as_resolved": "57%"}, "Tauc gap": {"bar": "missed, with an error in a change of 23%, against a bar of 9% and 39% for predicting no change", "least_change_taken_as_resolved": "26%"}, "mean bond length": {"bar": "missed, with an error in a change of 2.7% among films, against a bar of 2% and 22% for predicting no change", "least_change_taken_as_resolved": "4%"}, "mean coordination number": {"bar": "missed, with an error in a change of 13% (15% among films), against a bar of 10% and 69% for predicting no change", "least_change_taken_as_resolved": "17%"}}}, "atoms_in_the_cell": {"Al": 9, "B": 9, "O": 65, "Si": 19}, "density_g_per_cm3": 2.228, "youngs_modulus_gpa": 51.352, "mean_coordination": 3.784, "mean_bond_length_angstrom": 1.599, "formation_energy_ev_per_atom": -2.909, "static_dielectric_constant": 4.138, "refractive_index": 1.486, "tauc_gap_ev": 7.024, "bulk_modulus_gpa": 27.178, "shear_modulus_gpa": 21.666, "electronic_dielectric_constant": 2.185, "hse06_gap_between_levels_at_gamma_ev": 6.148, "failures": [], "structure_from_the_learned_potential": {"cubic_cell_side_angstrom": 11.285, "positions_angstrom": {"Al": [[6.388, 4.303, 10.474], [7.263, 6.529, 6.305], [9.435, 8.654, 5.486], [7.13, 4.27, 7.645], [4.198, 7.36, 1.952], [5.64, 1.424, 3.435], [1.907, 9.574, 2.034], [3.099, 5.55, 6.296], [4.548, 2.485, 0.614]], "B": [[7.955, 6.907, 10.52], [10.002, 11.061, 9.388], [4.379, 5.362, 11.245], [1.847, 2.02, 0.214], [11.256, 5.124, 1.464], [3.098, 1.367, 6.904], [3.034, 1.024, 2.406], [0.446, 3.936, 10.651], [4.437, 9.462, 0.367]], "O": [[1.703, 8.483, 3.328], [0.958, 3.445, 4.776], [4.748, 5.388, 9.895], [10.907, 0.742, 1.782], [7.266, 0.43, 10.994], [8.765, 11.24, 8.821], [3.922, 1.486, 3.264], [3.31, 9.045, 5.359], [10.744, 6.27, 1.991], [10.916, 3.251, 7.015], [0.316, 4.048, 2.254], [6.044, 2.666, 4.558], [1.604, 3.275, 11.063], [0.062, 5.023, 0.099], [7.869, 7.919, 0.176], [5.879, 1.781, 1.57], [2.343, 11.206, 2.401], [10.124, 11.17, 10.741], [8.765, 7.155, 9.45], [4.971, 4.207, 0.491], [4.567, 1.968, 10.259], [6.475, 11.242, 3.659], [10.118, 2.394, 3.671], [3.429, 0.153, 6.405], [6.48, 6.042, 7.883], [6.378, 1.066, 8.514], [6.056, 5.013, 3.444], [1.739, 9.605, 7.437], [3.538, 8.933, 1.293], [8.658, 3.858, 8.242], [8.804, 7.344, 6.806], [11.077, 10.79, 8.612], [7.087, 4.682, 5.92], [4.026, 2.079, 7.659], [5.756, 9.423, 0.712], [2.012, 4.433, 7.031], [3.776, 6.295, 0.657], [11.011, 3.54, 9.581], [1.234, 0.911, 11.1], [4.332, 9.52, 7.771], [6.731, 7.137, 4.811], [2.935, 1.945, 1.182], [3.917, 7.18, 3.588], [9.153, 11.238, 3.578], [3.878, 6.47, 7.582], [7.999, 9.513, 5.076], [10.898, 8.206, 8.314], [4.09, 9.9, 10.416], [2.138, 6.661, 5.364], [1.861, 1.847, 6.651], [10.031, 7.642, 4.236], [8.287, 6.294, 2.806], [4.454, 4.657, 5.566], [10.119, 4.99, 4.199], [7.795, 9.345, 2.415], [0.688, 9.764, 0.823], [5.981, 3.559, 8.751], [6.539, 9.922, 9.226], [5.272, 7.786, 9.473], [6.064, 7.341, 2.119], [10.647, 9.635, 6.194], [7.267, 5.763, 10.651], [10.489, 5.666, 8.069], [8.464, 1.697, 1.773], [7.347, 3.027, 11.078]], "Si": [[7.797, 10.354, 3.743], [6.972, 8.553, 1.325], [9.765, 7.088, 8.204], [10.251, 4.07, 8.232], [3.151, 9.877, 6.709], [2.688, 7.833, 4.435], [0.104, 11.201, 0.472], [5.164, 2.094, 8.781], [7.272, 0.053, 9.412], [5.039, 9.356, 9.176], [11.031, 3.72, 3.764], [5.019, 6.449, 8.636], [9.835, 6.36, 3.348], [0.134, 9.58, 7.579], [7.316, 1.719, 0.681], [9.678, 1.184, 2.714], [1.14, 3.28, 6.394], [6.794, 6.439, 3.372], [5.792, 4.205, 4.851]]}}, "structure_relaxed_by_dft": {"cubic_cell_side_angstrom": 11.256, "positions_angstrom": {"Al": [[6.361, 4.3, 10.45], [7.245, 6.528, 6.282], [9.411, 8.638, 5.482], [7.111, 4.258, 7.621], [4.183, 7.338, 1.947], [5.605, 1.412, 3.438], [1.917, 9.532, 2.015], [3.09, 5.531, 6.288], [4.531, 2.478, 0.628]], "B": [[7.94, 6.896, 10.494], [9.98, 11.041, 9.366], [4.346, 5.349, 11.215], [1.84, 2.019, 0.212], [11.238, 5.125, 1.44], [3.088, 1.359, 6.87], [3.009, 1.022, 2.41], [0.465, 3.934, 10.603], [4.443, 9.459, 0.371]], "O": [[1.711, 8.439, 3.31], [0.989, 3.458, 4.746], [4.73, 5.366, 9.864], [10.86, 0.68, 1.82], [7.245, 0.425, 10.97], [8.749, 11.236, 8.789], [3.888, 1.5, 3.273], [3.327, 8.997, 5.339], [10.734, 6.274, 1.978], [10.883, 3.243, 6.967], [0.315, 4.04, 2.228], [6.033, 2.649, 4.554], [1.627, 3.274, 11.01], [0.074, 5.024, 0.076], [7.869, 7.912, 0.18], [5.857, 1.76, 1.581], [2.329, 11.166, 2.398], [10.084, 11.121, 10.725], [8.743, 7.137, 9.414], [4.94, 4.194, 0.493], [4.542, 1.964, 10.242], [6.395, 11.179, 3.682], [10.107, 2.392, 3.671], [3.434, 0.151, 6.359], [6.461, 6.031, 7.858], [6.345, 1.056, 8.496], [6.039, 4.989, 3.417], [1.752, 9.587, 7.402], [3.544, 8.92, 1.294], [8.637, 3.853, 8.218], [8.793, 7.322, 6.781], [11.064, 10.772, 8.597], [7.067, 4.68, 5.898], [4.006, 2.071, 7.634], [5.76, 9.422, 0.716], [2.015, 4.407, 7.029], [3.751, 6.29, 0.648], [10.999, 3.522, 9.537], [1.195, 0.921, 11.091], [4.342, 9.501, 7.746], [6.706, 7.12, 4.784], [2.918, 1.932, 1.18], [3.922, 7.13, 3.585], [9.069, 11.243, 3.632], [3.861, 6.467, 7.558], [7.956, 9.48, 5.11], [10.883, 8.193, 8.289], [4.093, 9.9, 10.39], [2.116, 6.628, 5.351], [1.845, 1.824, 6.617], [9.997, 7.647, 4.213], [8.27, 6.273, 2.785], [4.44, 4.649, 5.548], [10.107, 4.992, 4.183], [7.772, 9.318, 2.445], [0.697, 9.713, 0.807], [5.961, 3.548, 8.723], [6.547, 9.878, 9.203], [5.247, 7.764, 9.469], [6.047, 7.319, 2.096], [10.623, 9.624, 6.179], [7.241, 5.756, 10.625], [10.482, 5.652, 8.04], [8.448, 1.696, 1.773], [7.31, 3.022, 11.057]], "Si": [[7.737, 10.32, 3.776], [6.967, 8.541, 1.327], [9.752, 7.072, 8.179], [10.234, 4.056, 8.197], [3.167, 9.849, 6.676], [2.69, 7.79, 4.422], [0.091, 11.15, 0.488], [5.136, 2.09, 8.762], [7.257, 0.052, 9.387], [5.037, 9.334, 9.156], [11.018, 3.72, 3.745], [5.0, 6.435, 8.616], [9.818, 6.359, 3.328], [0.15, 9.569, 7.559], [7.294, 1.714, 0.688], [9.641, 1.175, 2.736], [1.143, 3.266, 6.364], [6.774, 6.417, 3.345], [5.778, 4.192, 4.833]]}}, "run_times": ["melt and quench on the learned potential PET-MAD-S 1.6 (with VASP's single points, to correct its pressure), 6 runs (97 to 102 atoms): 2,807 to 11,111 s each on 4 vCPUs (AMD EPYC, Intel Xeon).", "r²SCAN+rVV10 relaxation in VASP, 6 runs (97 to 102 atoms): 293 to 377 s each on 16 vCPUs (AMD EPYC, Intel Xeon).", "r²SCAN response to a field in VASP, 4 runs (97 to 102 atoms): 1,174 to 1,611 s each on 16 vCPUs (AMD EPYC).", "r²SCAN response to a field in VASP (again, by damped steps, as the Born charges had missed their sum rule) (102 atoms): 1,101 s on 16 vCPUs (Intel Xeon).", "r²SCAN+rVV10 force constants in VASP, 4 runs (97 to 102 atoms): 395 to 648 s each on 16 vCPUs (AMD EPYC, Intel Xeon).", "r²SCAN+rVV10 elastic constants in VASP, 6 runs (97 to 102 atoms): 654 to 1,383 s each on 16 vCPUs (AMD EPYC, Intel Xeon).", "HSE06 levels in VASP, 4 runs (97 to 102 atoms): 77 to 162 s each on 16 vCPUs (AMD EPYC, Intel Xeon).", "r²SCAN optical spectrum in VASP, 4 runs (97 to 102 atoms): 360 to 574 s each on 16 vCPUs (AMD EPYC, Intel Xeon)."]}